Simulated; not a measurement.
{"formula": "Y3Se2S", "space_group": "Immm", "property": "electric field gradients and quadrupole couplings", "method": {"name": "r²SCAN", "program": "dft", "known_error": "In our tests on 74 crystals, 83 quadrupole couplings of various elements lay typically 10% from the measured ones, and within 25% four times in five, though small ones can be far off."}, "notes": ["The gradients are for atoms at rest. Vzz is the tensor's principal value of largest size. A coupling is the size of eQVzz/h, for the isotope's tabulated quadrupole moment Q (Stone, IAEA, INDC(NDS)-0833, 2021). A site's number counts its element's sites in the structure's order."], "caution": "Some of these results are doubtful; see the notes after them.", "values": {"sites": {"Y1": {"Vzz_1e21_V_per_m2": -0.43, "asymmetry": 0.56}, "Y2": {"Vzz_1e21_V_per_m2": -0.18, "asymmetry": 0.55}, "Se": {"Vzz_1e21_V_per_m2": -2.2, "asymmetry": 0.8}, "S": {"Vzz_1e21_V_per_m2": 1.66, "asymmetry": 0.3, "Vzz_axis": "along b (towards a neighbouring Y)", "isotope": "33S", "quadrupole_coupling_size_MHz": 2.78, "highest_NQR_line_MHz": 1.41}}}, "structure": {"cell": {"a": 4.011, "b": 5.667, "c": 12.133}, "sites": [["Y", "2a", 0, 0, 0], ["Y", "4i", 0, 0, 0.3486], ["Se", "4j", 0.5, 0, 0.1715], ["S", "2d", 0.5, 0, 0.5]], "relaxed_in": "r²SCAN", "starting_structure": "a calculated one from the Alexandria database"}, "ground_state": {"method": "r²SCAN", "program": "dft", "energy_above_hull_meV_per_atom": 14, "magnetic_order": "none"}, "notes_on_the_results": {"notes": ["By Löwdin's projections, S's p orbital along the axis of Vzz holds 1.55 electrons, and the two across it 1.57 each on average. These counts move charge from anions to cations, so they compare only between sites with like neighbours, and to about 0.03 electron. In our tests an imbalance of under 0.2 electron followed the gradient poorly.", "At Y1, Y2 and Se, a coarser mesh of k-points may change the gradient by up to a quarter, or by 0.04 × 10²¹ V/m² where it is small.", "Where the asymmetry is near 1, Vzz's sign and axis say little."]}, "run_times": {"this_property": ["r²SCAN single point with electric field gradients, 2 runs (6 atoms): 7 s (3,000 k-points) and 8 s (1,536 k-points) on 16 vCPUs (AMD EPYC).", "r²SCAN single point (6 atoms, 576 k-points): 18 s on 4 vCPUs (AMD EPYC).", "Together these used 5.2 vCPU-minutes."]}}